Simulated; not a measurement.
{"formula": "LaY0.5Pd0.5O3", "space_group": "Pnma", "property": "random alloy", "of": {"alloy": "LaY1-xPdxO3", "x": 0.5}, "method": {"name": "r²SCAN on a special quasirandom cell of 80 atoms, at 0 K and without the entropy of mixing; the gap is HSE06's without spin–orbit coupling, from that cell's highest filled level to its lowest empty one", "program": "The DFT code, and icet 4.0 for the arrangement", "known_error": "In our tests on nine compounds of Pd, Pt or Ir without moments, none an oxide, fluoride or chloride, HSE06 missed the measured gap by 0.3 eV on average, either way."}, "notes": ["The gap is that of one small arrangement, whose outermost levels may lie on a few atoms, so it can differ in a larger cell.", "Y and Pd differ by an odd number of valence electrons. The cell has no spin and no defect to compensate that, where a real alloy may trap or compensate its carriers.", "The distances are means over each shared site's 6 nearest atoms."], "caution": "Some of these results are doubtful; see the notes after them.", "structure": {"cell": {"a": 6.048, "b": 8.051, "c": 5.82}, "sites": [["La", "4c", 0.0559, 0.25, 0.4892], [{"Y": 0.5, "Pd": 0.5}, "4a", 0, 0, 0], ["O", "4c", 0.453, 0.25, 0.6143], ["O", "8d", 0.196, 0.5555, 0.6928]], "relaxed_in": "r²SCAN", "starting_structure": "one between the relaxed LaYO3 and LaPdO3, both begun in the structure of LaYO3, which is a calculated one from the Materials Project"}, "values": {"band_gap_eV": 1.41, "mixing_energy_meV_per_atom": 19.9, "interaction_parameter_eV_per_shared_site": 0.398, "formation_energy_eV_per_atom": -2.936, "density_g_per_cm3": 6.67, "volume_Å3_per_atom": 14.17, "volume_above_vegards_law_percent": 0.4, "mean_nearest_neighbour_distances_Å": {"Y–O": 2.24, "Pd–O": 2.13}}, "ground_state": {"method": "r²SCAN", "program": "dft", "energy_above_hull_meV_per_atom": 62}, "notes_on_the_results": {"notes": ["Those differ slightly, which adds to the error of any difference between the runs, and can by itself fail a check.", "Among measured and predicted phases the hull is of La4PdO7 (P-1), Y2Pd2O7 (Fd-3m) and Y2O3 (Ia-3), and lies 42 meV per atom below the end members in this structure, from which the mixing energy is taken.", "Neither end member was found to have moments, and the cell was calculated without spin. Another cell, which was started with parallel spins on Pd, gave a mixing energy of 19.9 meV per atom, at x = 0.5.", "The structure is the supercell's average, in LaYO3's symmetry, and the atoms lie up to 0.43 Å from its sites. A learned potential took the relaxation's first steps, and DFT finished it.", "The formation energy is relative to double hcp La, fcc Pd (ferromagnetic in r²SCAN, unlike the real metal; the moments lower that metal by about 10 meV per Pd atom), hcp Y (ferromagnetic in r²SCAN, unlike the real metal; the moments lower that metal by about 40 meV per Y atom) and O₂ molecules.", "The La₄PdO₇ on the hull lies 6 meV per atom below a measured form, which is in space group C2/m (COD 1000484)."]}, "run_times": {"this_property": ["r²SCAN single point, 2 runs (20 atoms): 12 s (36 k-points, spin-polarised) and 16 s (144 k-points) on 4 vCPUs (Intel Xeon 6975P-C).", "r²SCAN relaxation (20 atoms, 36 k-points, 6 steps): 36 s on 4 vCPUs (Intel Xeon Platinum 8259CL).", "r²SCAN single point with band energies, 3 runs (20 atoms, 36 k-points): from 12 s (bands at 15 k-points) to 22 s (bands at 36 k-points) on 4 vCPUs, summing to 54 s.", "The learned potential PET-MAD, first guess at the structure, which DFT may not use (20 atoms): 13 s on 4 vCPUs (AMD EPYC).", "r²SCAN single point, 7 runs (20 atoms): from 17 s (72 k-points, light settings) to 50 s (72 k-points, spin-polarised, light settings) on 4 vCPUs (Intel Xeon), summing to 3.7 min.", "r²SCAN single point, 32 runs: from 11 s (40 atoms, 36 k-points, spin-polarised, light settings) to 10 min (80 atoms, 108 k-points) on 16 vCPUs, summing to 51 min.", "r²SCAN relaxation, 9 runs: from 26 s (20 atoms, 72 k-points, spin-polarised, 6 steps) to 7.6 min (80 atoms, 60 k-points, 7 steps) on 16 vCPUs (Intel Xeon), summing to 26 min.", "r²SCAN single point with band energies, 5 runs: from 29 s (20 atoms, 200 k-points, bands at 148 k-points) to 9.6 min (80 atoms, 3×3×3 k-mesh, bands at 107 k-points) on 16 vCPUs (Intel Xeon), summing to 23 min.", "The learned potential PET-OMat, relaxations of the shaken end members, with the choice of their supercell (80 atoms): 28 s on 4 vCPUs (AMD EPYC).", "icet and the learned potential PET-OMat, search for a special quasirandom structure, and its relaxation to start DFT from (80 atoms): 55 s on 4 vCPUs (AMD EPYC).", "r²SCAN relaxation, unconverged (80 atoms, 60 k-points, spin-polarised, 6 steps): 4.0 h on 16 vCPUs (Intel Xeon).", "r²SCAN relaxation, 2 runs (80 atoms, 60 k-points, spin-polarised, 4 steps): 98 min to 2.5 h each on 16 vCPUs (Intel Xeon).", "HSE06 single point with band energies (80 atoms, 4 k-points, bands at 3 k-points): 3.0 min on 32 vCPUs (Intel Xeon).", "Together these used 159 vCPU-hours.", "Its runs, timed or not, include those on its pure end members."]}}